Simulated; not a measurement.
{"fragment": "CH3N(CH3)NH", "formula": "C2H7N2", "face": "ε-TaN(10-11)", "about": "Part of a network of reactions for the thermal atomic layer deposition of TaN on itself. The slab was cut from the crystal at rev-vdW-DF2's lattice (a = 5.210, c = 2.913 Å), and is 9.2 Å thick, with its lowest 58% of atoms held and N outermost. In rev-vdW-DF2 it had the lowest surface energy of 12 endings with the film's own formula, of 4 low-index faces that aren't polar, each in its smallest cell. In rev-vdW-DF2's tests of this slab with Cl, CO and an adatom, a finer k-mesh than the energies' moved an energy of adsorption by up to 0.02 eV (0.7%), a wider cell (where the site was the same) by 0.006 eV (0.3%), and more held layers by 0.03 eV (1.1%), where the percentages are of those energies' mean size. Vibrations are taken on a rigid slab, so by the reduced mass the stretch of a bond to one of its N, other than H's, can be a quarter or more too low. The film is taken to be this form of the crystal, though it may grow in another, or be amorphous.", "method": "Plane-wave PAW DFT. rev-vdW-DF2 made the structures and vibrations, from starts that learned potentials proposed, and r²SCAN+rVV10, optB88-vdW and RPBE are single points on those structures. optB88-vdW is close kin to rev-vdW-DF2, so their agreement shows little, and RPBE has no dispersion, so it binds large fragments too weakly. A star marks what is adsorbed. Each fragment is alone in its cell on a clean face, where a film that grows is crowded and rough. Energies are electronic, with no zero-point energy unless they say so. The slab is Ta48N48, with its lowest 56 atoms held, in a cell of 1.12 nm² by 25 Å, with a dipole correction. Its k-mesh is 2×2 shifted for structures and 3×3 shifted for energies, which are extrapolated from a Gaussian smearing of 0.2 eV. Each energy had a search for lower electronic states. rev-vdW-DF2's also tested for a magnet, and the other methods have spin only where it found one. Free molecules and solids were relaxed in rev-vdW-DF2 too, in cells and meshes of their own, and each method has one cutoff for them and the slab. Atoms count as bonded within 1.22 times the sum of their covalent radii plus 0.1 Å, and hollows of different stacking aren't told apart. Wavenumbers are with the slab held still, so by the reduced mass the stretch of a bond to one of its atoms is too low, by up to about half where that atom is much the lighter.", "search": "The learned potential PET-MAD relaxed 112 starts, which were made by docking it at random sites. It then tried 64 changes to the lowest. Another learned potential relaxed 144 more starts. DFT relaxed 5 of the proposed structures.", "known_errors": ["Against 9 binding energies of H, O and small molecules on Ru, Rh and Ir, derived from measurements, the mean absolute error was 0.33 eV (29% of the mean size) in rev-vdW-DF2, 0.49 (43%) in r²SCAN+rVV10, 0.33 (29%) in optB88-vdW and 0.29 (25%) in RPBE. In rev-vdW-DF2, all of them were too strong. RPBE's error is mostly that of NH₃ and two alkanes, which it binds too weakly or not at all. In rev-vdW-DF2, 7 differences between them of over 0.2 eV (0.61 on average) were 25% off, and 100% had the right sign. So rev-vdW-DF2 missed our pass mark (0.2 eV and 25%, with differences under 50% off and 85% right in sign). Trends between faces are barely tested. No measured case had a halogen, a precursor or a large ligand, or was on Mo or a compound.", "A random 75 early fragments were searched again, about three times as hard and from another seed. In rev-vdW-DF2 that found a state over 0.1 eV lower (3% of a mean formation energy) in 6 of them, by at most 0.8 eV. The larger ones among them had had about 50 to 65 starts on PET-MAD, where later ones have 112."], "formation_energy_eV": {"reaction": "2 CH4(g) + 2 NH3(g) → CH3N(CH3)NH* + 3.5 H2(g)", "rev-vdW-DF2": 0.86, "r²SCAN+rVV10": 0.97, "optB88-vdW": 0.75, "RPBE": 2.68, "range": "1.93 eV, 147% of their mean size (0.22 eV without RPBE)", "signs": "agree"}, "in_rev-vdW-DF2": {"bonded": "N to 1 Ta; N to 2 Ta", "bonds_to_the_slab_Å": {"N5–Ta(s)": [2.52], "N10–Ta(s)": [2.18, 2.31]}, "own_bonds_Å": {"C1–N5": 1.49, "N5–C6": 1.48, "N5–N10": 1.47}, "bader_charge_e": -0.56, "bader_charges_e": {"C1": 0.28, "N5": -0.7, "C6": 0.28, "N10": -0.9}, "work_function_eV": {"clean": 4.28, "with_it": 3.36}, "d_band_centre_of_the_bonded_atoms_when_clean_eV": 0.94, "largest_move_of_a_slab_atom_Å": 0.1, "wavenumbers_cm-1": "101 120 164 205 242 262 288 371 458 523 584 728 774 904 968 1062 1129 1142 1181 1325 1357 1396 1405 1422 1437 1453 2891 2903 2945 2973 3019 3034 3275", "poses_and_their_eV_above_it_on_the_structures_mesh": [["N to 1 Ta; N to 2 Ta", 0.0], ["N to 1 Ta; N to 2 Ta", 0.11], ["N to 1 Ta; N to 2 Ta", 0.23], ["N to 1 Ta; N to 3 Ta", 0.32]], "structure_Å": "C1 0.00 0.00 2.08; H2 -0.22 0.91 1.49; H3 -0.96 -0.37 2.45; H4 0.67 0.24 2.92; N5 0.61 -1.04 1.22; C6 0.78 -2.26 2.04; H7 1.22 -2.00 3.02; H8 1.49 -2.94 1.55; H9 -0.20 -2.74 2.18; N10 1.90 -0.56 0.70; H11 2.56 -0.46 1.49; Ta(s) -0.74 -1.56 -0.85; Ta(s) 2.73 -1.56 -1.21; Ta(s) 1.44 1.17 -0.54"}, "run_times": ["a search for a fragment's poses with the learned potential PET-MAD (107 atoms): 1,092 s on 16 vCPUs (Intel Xeon).", "relaxations with a learned potential, and not DFT (107 atoms): 33 s on one shared H100.", "rev-vdW-DF2 relaxation of a slab, 6 runs (96 to 107 atoms): 72 to 635 s each on 16 vCPUs (AMD EPYC, Intel Xeon).", "rev-vdW-DF2 single point on a slab, with a search for lower electronic states, 3 runs (96 to 107 atoms): 51 to 1,028 s each on 16 vCPUs (AMD EPYC, Intel Xeon).", "r²SCAN+rVV10 single point on a slab, with a search for lower electronic states, 2 runs (96 to 107 atoms): 514 to 1,043 s each on 16 vCPUs (Intel Xeon).", "optB88-vdW single point on a slab, with a search for lower electronic states, 2 runs (96 to 107 atoms): 78 to 108 s each on 16 vCPUs (AMD EPYC).", "RPBE single point on a slab, with a search for lower electronic states, 2 runs (96 to 107 atoms): 126 to 153 s each on 16 vCPUs (AMD EPYC, Intel Xeon).", "rev-vdW-DF2 force constants of an adsorbate by finite differences in the DFT code, 2 runs (107 atoms): 846 to 2,081 s each on 16 vCPUs (AMD EPYC, Intel Xeon)."]}